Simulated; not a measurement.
{"formula": "Ca2CrRuO6", "space_group": "C2/m", "property": "magnetic ground state among collinear orders", "method": {"name": "r²SCAN+U (U = 1 eV on Cr)", "program": "dft", "known_error": "On oxides and halides with a U in our tests, it told rightly whether a magnet has a net moment or is an antiferromagnet in 158 of 184, missed measured ordered moments by 0.3 μB on average, and gave an order to 10 of 11 that really have none. Its competing phases and elements may have used any of our builds. Put on one zero, their energies agreed within 0.13 meV per atom in nine of ten, but about one magnetic run in fifty ended in another state."}, "notes": ["The moments are spins alone, and a site's is that within a sphere whose radius is about 0.4 of its atom's shortest bond. That holds only a third to three quarters of a 4d or 5d ion's spin.", "A label such as O1 counts that element's sites, in the structure's order."], "caution": "Some of these results are doubtful; see the notes after them.", "structure": {"cell": {"a": 9.318, "b": 5.39, "c": 5.431, "beta": 125.6}, "sites": [["Ca", "4i", 0.2502, 0, 0.7369], ["Cr", "2a", 0, 0, 0], ["Ru", "2d", 0, 0.5, 0.5], ["O", "4i", 0.2512, 0, 0.1624], ["O", "8j", 0.0488, 0.2502, 0.2996]], "relaxed_in": "r²SCAN+U (U = 1 eV on Cr)", "starting_structure": "a calculated one from the Alexandria database"}, "values": {"magnetic_order": "ferrimagnetic", "kind_of_order_is_decided_in_this_method": true, "net_moment_μB_per_formula_unit": 0.0, "site_moments_μB": {"Cr": 2.25, "Ru": -1.47, "O1": -0.12, "O2": -0.11}, "list_of_orders": [{"order": "the ground state's order (spins opposed in all of the Cr–Ru pairs at 3.81 Å, all at 3.84 Å and none of the Cr–Cr pairs at 5.41 Å)", "energy_meV_per_magnetic_atom": -161}, {"order": "spins opposed in none of the Cr–Ru pairs at 3.81 Å, all at 3.84 Å and 4/5 of the Cr–Cr pairs at 5.41 Å", "energy_meV_per_magnetic_atom": -133}, {"order": "spins opposed in all of the Cr–Ru pairs at 3.81 Å, half at 3.84 Å and 3/5 of the Cr–Cr pairs at 5.41 Å", "energy_meV_per_magnetic_atom": -122}, {"order": "parallel spins", "energy_meV_per_magnetic_atom": 0}]}, "ground_state": {"method": "r²SCAN+U", "program": "dft", "energy_above_hull_meV_per_atom": 17}, "notes_on_the_results": {"notes": ["By their coarse meshes of k-points, the list's energies can be several meV off.", "The crystal lies 17 meV per atom above another structure of this formula, one built by analogy with a form of Ca₂FeRuO₆, in space group P2_1/c.", "Spins are opposed in all of the Cr–Ru pairs at 3.79 Å and in all at 3.83 Å. The pairs that O bridges at over 140° are Cr–O–Ru at 3.79 Å (151°) and 3.83 Å (158°), all opposed.", "This is the lowest state found from ten collinear starts. The list's distances and energies, per Cr or Ru atom, are from rougher runs with fewer k-points, on the structure relaxed from parallel spins. With the two compared states relaxed and with the full k-points, this state lies 178 meV per Cr or Ru atom below parallel spins. The list leaves out further states, from −100 up.", "The crystal has moments on Ru, which has no U, and in our tests on such compounds the gap in r²SCAN+U was typically a third of HSE06's.", "The ground state leaves out spin–orbit coupling, which is strong on Ru, and can change or remove the moments, and with them the order and any gap."]}}